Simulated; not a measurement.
{"formula": "La2OTe2", "space_group": "Ibam", "property": "spin–orbit splittings at the band edges", "method": {"name": "r²SCAN with spin–orbit coupling", "program": "dft", "known_error": "In our tests on 11 semiconductors with no atom heavier than tellurium, r²SCAN's split-off energies were typically 5% under the measured ones (in Carrier and Wei, arXiv:cond-mat/0403409), while its gaps are usually too narrow, and its spin splittings have had only one test against measurement (Sakano et al., arXiv:1205.3005)."}, "notes": ["The bands, and so the gap, were made self-consistent with spin–orbit coupling, with no atom moved.", "The crystal has an inversion, which with time reversal keeps every level twofold, so no band's spins are split.", "Coordinates of k are in the reciprocal axes of the conventional cell.", "The remaining notes are on the crystal's structure and ground state.", "Without spin–orbit coupling, a narrow gap in r²SCAN+rVV10 of a compound of Sb, Te, Hg or Tl can be too wide as well as too narrow.", "With spin–orbit coupling a gap in r²SCAN+rVV10 is usually too narrow, so it needn't be nearer the real one than the gap without."], "caution": "Some of these results are doubtful; see the notes after them.", "values": {"r²SCAN_gap_without_the_coupling_eV": 0.59, "r²SCAN_gap_with_the_coupling_eV": 0.38, "valence_top_at": "Γ", "conduction_bottom_at": "zone-boundary point k = (0, 1, 0)", "valence_spin_splitting_meV": 0, "valence_spin_splitting_coefficient_α_eV_Å": 0, "conduction_spin_splitting_meV": 0, "conduction_spin_splitting_coefficient_α_eV_Å": 0}, "structure": {"cell": {"a": 6.837, "b": 12.998, "c": 6.313}, "sites": [["La", "8j", 0.1872, 0.0998, 0], ["O", "4a", 0, 0, 0.25], ["Te", "8j", 0.1719, 0.3521, 0]], "relaxed_in": "r²SCAN+rVV10", "starting_structure": "a calculated one from the Alexandria database"}, "ground_state": {"method": "r²SCAN+rVV10", "program": "dft", "energy_above_hull_meV_per_atom": 45, "magnetic_order": "none"}, "notes_on_the_results": {"notes": ["Without the coupling, the valence edge at Γ has three levels within 514 meV. With it, the second pair of levels there lies 263 meV lower than the first, and the third 1.06 eV lower. The closest fit to one threefold level has a split-off energy of 835 meV. That doesn't count as a value, since levels so far apart may be unrelated, and fit by chance.", "Without the coupling, the conduction edge isn't a threefold level that lies clear of the other bands, so it gets no split-off energy."]}, "run_times": {"this_property": ["r²SCAN single point, 2 runs (10 atoms): 8 s (32 k-points) and 15 s (128 k-points) on 4 vCPUs (AMD EPYC).", "r²SCAN single point with band energies (10 atoms, 75 k-points, bands at 95 k-points): 11 s on 16 vCPUs (AMD EPYC).", "r²SCAN single point with band energies (10 atoms, 75 k-points, bands at 8 k-points): 12 s on 4 vCPUs (AMD EPYC).", "r²SCAN+SOC single point with band energies (10 atoms, 72 k-points, with a search for the band edges over many further k-points): 20 s on 16 vCPUs (AMD EPYC).", "Together these used 11 vCPU-minutes."]}}